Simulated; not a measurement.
{"formula": "Sr6SbP3", "space_group": "P2_1/m", "property": "spin–orbit splittings at the band edges", "method": {"name": "r²SCAN with spin–orbit coupling", "program": "dft", "known_error": "In our tests on 11 semiconductors with no atom heavier than tellurium, r²SCAN's split-off energies were typically 5% under the measured ones (in Carrier and Wei, arXiv:cond-mat/0403409), while its gaps are usually too narrow, and its spin splittings have had only one test against measurement (Sakano et al., arXiv:1205.3005)."}, "notes": ["The bands, and so the gap, were made self-consistent with spin–orbit coupling, with no atom moved.", "The crystal has an inversion, which with time reversal keeps every level twofold, so no band's spins are split.", "The remaining notes are on the crystal's structure and ground state.", "Without spin–orbit coupling, a narrow gap in r²SCAN+rVV10 of a compound of Sb, Te, Hg or Tl can be too wide as well as too narrow."], "values": {"r²SCAN_gap_without_the_coupling_eV": 1.14, "r²SCAN_gap_with_the_coupling_eV": 1.12, "valence_top_at": "Γ", "conduction_bottom_at": "Γ", "valence_spin_splitting_meV": 0, "valence_spin_splitting_coefficient_α_eV_Å": 0, "conduction_spin_splitting_meV": 0, "conduction_spin_splitting_coefficient_α_eV_Å": 0}, "structure": {"cell": {"a": 12.219, "b": 4.603, "c": 12.625, "beta": 106.86}, "sites": [["Sr", "2e", 0.0344, 0.25, 0.399], ["Sr", "2e", 0.099, 0.25, 0.941], ["Sr", "2e", 0.3787, 0.25, 0.5472], ["Sr", "2e", 0.5776, 0.25, 0.9104], ["Sr", "2e", 0.7015, 0.25, 0.2364], ["Sr", "2e", 0.7786, 0.25, 0.7253], ["Sb", "2e", 0.4396, 0.25, 0.3001], ["P", "2e", 0.0498, 0.25, 0.1693], ["P", "2e", 0.335, 0.25, 0.9165], ["P", "2e", 0.817, 0.25, 0.4886]], "relaxed_in": "r²SCAN+rVV10", "starting_structure": "a guess, made by putting other elements into another crystal's structure, and relaxing or resizing it with learned potentials"}, "ground_state": {"method": "r²SCAN+rVV10", "program": "dft", "energy_above_hull_meV_per_atom": 2, "magnetic_order": "none"}, "notes_on_the_results": {"notes": ["Without the coupling, neither edge is a threefold level that lies clear of the other bands, so no split-off energy is given."]}, "run_times": {"this_property": ["r²SCAN single point (20 atoms, 16 k-points): 22 s on 4 vCPUs (AMD EPYC).", "r²SCAN single point (20 atoms, 60 k-points): 16 s on 16 vCPUs (AMD EPYC).", "r²SCAN single point with band energies (20 atoms, 16 k-points, bands at 55 k-points): 30 s on 16 vCPUs (AMD EPYC).", "r²SCAN single point with band energies (20 atoms, 16 k-points, bands at 5 k-points): 26 s on 4 vCPUs (AMD EPYC).", "r²SCAN+SOC single point with band energies (20 atoms, 16 k-points, with a search for the band edges over many further k-points): 36 s on 16 vCPUs (AMD EPYC).", "Together these used 25 vCPU-minutes."]}}